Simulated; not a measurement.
{"material": "amorphous Zn₃₁Mg₃₀In₂₉Ga₁₀ oxide", "nominal_atomic_percent": {"Ga": 4.56, "In": 13.21, "Mg": 13.67, "O": 54.44, "Zn": 14.12}, "how_its_cells_were_made": "The learned potential PET-MAD-S 1.6 cooled 6 melts of about 101 atoms (starting temperature 3000 to 3400 K) at 67 to 200 K/ps, with its pressure corrected to DFT's, to 45% of their starting temperature, and then to 300 K in a few ps. VASP, in r²SCAN+rVV10 without spin, then relaxed each glass's atoms and volume at 0 K. Springs kept the hot anions from pairing. So fast a quench leaves more disorder than a real glass has, and the composition may really crystallise or unmix.", "cells": 6, "density": {"method": "The volume that VASP's r²SCAN+rVV10 gave after the learned potential's quench.", "known_error": "It was 4% from the measured density (root mean square) in 45 oxide glasses and dense films.", "g_per_cm3": 5.38}, "thermal_conductivity": {"method": "Calculated by the harmonic theory of Allen and Feldman, in r²SCAN+rVV10 without spin, by our plane-wave PAW DFT code. That relaxed each cell's atoms again at its volume, to 0.003 eV/Å, and found its force constants by perturbation theory, at 500 eV and Γ. They were interpolated to 4×4×4 wavevectors, with the long-ranged forces of the Born charges. A mode's diffusivity sums its couplings to the others by the heat flux, and we gave that sum's delta function a Gaussian's standard deviation of 1.1 meV, which is four spacings of the lower half of the modes. The modes have Bose–Einstein statistics, and the structure is frozen at every temperature. Anharmonicity, the long free paths of sound waves, any electrons' heat and a film's interfaces are left out.", "known_error": "It usually reads low, and it failed its check on films. For about 55 bulk oxide glasses at room temperature, it gave a median 0.8 of the measured value, and 0.65 to 1.1 for eight in ten. About a quarter of those were measured as diffusivities, which we multiplied by our own heat capacities. For 19 oxide and nitride films the median was 0.8 too, but that range was 0.5 to 1.6, and it predicted the changes between one laboratory's films no better than assuming none. In–Zn and In–Ga–Zn oxides read 0.45 to 0.75, and no oxide of Hf or Zr could be checked. Other temperatures are nearly unchecked, and the cold values can be much lower still, as Si₃N₄'s was at 100 K.", "numerical_tests": "In tests on three to fourteen oxide cells each, other k-points, a higher cutoff or HSE06 moved the value at 300 K by under 2%. Twice the atoms moved Al₂O₃'s by 2%, and SiO₂'s by −1 ± 8%. VASP's force constants, with our own sum, agreed within 3% in two cells.", "cautions": ["Some of these results are doubtful; see the notes after them."], "at_300_k_w_per_m_k": 0.838, "its_standard_error_over_the_cells": 0.02, "by_cell_at_300_k_w_per_m_k": {"1": 0.914, "2": 0.835, "3": 0.768, "4": 0.818, "5": 0.843, "6": 0.847}, "thermal_diffusivity_at_300_k_mm2_per_s": 0.317, "by_temperature_w_per_m_k": {"100 K": 0.449, "150 K": 0.604, "200 K": 0.713, "250 K": 0.787, "300 K": 0.838, "400 K": 0.899, "500 K": 0.931, "600 K": 0.95}, "notes_on_the_results": {"cautions": ["In cells 4 and 5, the Bragg reflections are near or over our limit for a glass, so there may be some crystalline order."]}}, "minimum_thermal_conductivity": {"method": "Cahill and Pohl's formula, for comparison, with the speeds of sound from Voigt's averages of VASP's r²SCAN+rVV10 elastic constants. For those a learned potential proposed how the ions follow a strain.", "known_error": "For about 75 oxides and nitrides, the value at 300 K was a median 1.0 times the measured one, and 0.7 to 1.6 for eight in ten. Such cells' Young's moduli average about a fifth under the measured ones, so the speeds are probably a tenth low.", "longitudinal_and_transverse_speeds_km_per_s": [5.43, 2.75], "at_300_k_w_per_m_k": 1.0, "at_high_temperature_w_per_m_k": 1.1}, "thermodynamics": {"method": "Our harmonic sums over the same r²SCAN+rVV10 modes of our DFT code, at constant volume.", "known_error": "They weren't checked against measurements. They leave out anharmonicity, expansion, the glass transition and the configurational entropy.", "heat_capacity_j_per_g_k": {"100 K": 0.206, "150 K": 0.31, "200 K": 0.391, "250 K": 0.45, "300 K": 0.491, "400 K": 0.543, "500 K": 0.571, "600 K": 0.588}, "vibrational_entropy_at_300_k_j_per_k_and_mole_of_atoms": 20.7, "zero_point_energy_mev_per_atom": 63.6}, "vibrations": {"method": "Our sums over the same harmonic r²SCAN+rVV10 modes and Allen–Feldman diffusivities of our DFT code, with the cells pooled. A participation ratio is 1 where all atoms share a mode's energy equally.", "known_error": "They weren't checked against measurements. In four cells of various glasses, VASP's wavenumbers agreed within about 5 cm⁻¹ (root mean square). So small a cell describes the lowest band poorly, and overstates a localised mode's participation ratio.", "columns": ["per cent of the modes", "their mean diffusivity in mm²/s", "per cent of the conductivity at 300 K", "their mean participation ratio at Γ", "per cent of the infrared intensity at Γ, by the Born charges of every cell"], "by_wavenumber_per_cm": {"0 to 50": [1.4, 1.025, 5.7, 0.17, 0.2], "50 to 100": [8.1, 0.493, 16.0, 0.25, 1.2], "100 to 150": [11.2, 0.41, 18.1, 0.3, 1.8], "150 to 200": [9.4, 0.371, 13.3, 0.35, 2.9], "200 to 250": [7.4, 0.301, 8.2, 0.37, 3.8], "250 to 300": [7.4, 0.254, 6.6, 0.36, 7.5], "300 to 350": [8.0, 0.251, 6.6, 0.34, 10.1], "350 to 400": [7.9, 0.244, 6.0, 0.34, 13.5], "400 to 450": [7.5, 0.235, 5.1, 0.3, 18.3], "450 to 500": [7.1, 0.24, 4.6, 0.29, 14.8], "500 to 550": [7.2, 0.224, 4.0, 0.27, 11.3], "550 to 600": [6.7, 0.201, 3.0, 0.25, 6.2], "600 to 650": [5.2, 0.179, 1.9, 0.18, 4.1], "650 to 700": [3.7, 0.128, 0.9, 0.11, 2.9], "700 to 750": [1.4, 0.058, 0.1, 0.05, 1.2], "750 to 800": [0.3, 0.009, 0.0, 0.02, 0.3]}}, "dielectric_response": {"method": "Perturbation theory in r²SCAN+rVV10 by our DFT code, on a shifted 2×2×2 mesh, with the ions' part from the harmonic modes at Γ. One soft mode can dominate that part in a cell, so these are medians over every cell.", "known_error": "These weren't themselves checked against measurements. In 356 oxide cells both constants were a median 2% above those of a method in VASP, whose static constant erred by about 25% against measured oxides. That one was 1.6 to 1.8 times too high for five of nine films with much La or Zr, and only 0.4 to 0.6 of the four highest measured constants, those of Nb₂O₅, SrTa₂O₆, LaLuO₃ and a bismuth borate.", "electronic_dielectric_constant": 3.92, "static_dielectric_constant": 13.0, "mean_born_charges_e": {"Ga": 2.83, "In": 3.11, "Mg": 2.02, "O": -2.04, "Zn": 2.06}}, "notes_on_the_results": {"remarks": ["1 of the 6 melts showed Bragg peaks at first, and ended amorphous only when cooled again, faster."]}, "run_times": ["r²SCAN+rVV10 relaxation, perturbation theory with a field and Allen–Feldman sums in our DFT code, 6 runs (99 to 103 atoms): 481 to 631 s each on 16 vCPUs (AMD EPYC)."]}